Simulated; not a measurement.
{"formula": "K3Mo4O13F·3H2O", "space_group": "P-1", "property": "effective masses", "method": {"name": "r²SCAN without spin–orbit coupling or phonons, as the bare bands' conductivity masses, averaged over each edge's carriers at 300 K", "program": "The DFT code and BoltzTraP2 26.3.1"}, "notes": ["A carrier's mass is the harmonic mean over directions.", "The distance to the next band is the least at one k-point, among the states within 0.1 eV of the edge.", "A density-of-states mass gives the effective density of states at 300 K, and can lie under the conductivity mass where a band isn't parabolic.", "Values are capped at 50 mₑ. A heavier mass is only rough, and the interpolation's noise can make it far too light.", "Coordinates of k are in the reciprocal axes of the conventional cell.", "The remaining notes are on the crystal's structure and ground state.", "In a wide-gap oxide of Ti, V, Nb, Ta, Mo or W, the gap in r²SCAN is typically 0 to 15% below the measured edge of absorption, by our tests."], "caution": "Some of these results are doubtful; see the notes after them.", "values": {"electron_mass_mₑ": "over 50", "electron_masses_by_direction_mₑ": {"at 6° from [110]": "over 50", "at 6° from [101]": "over 50", "at 2° from [1−1−1]": "over 50"}, "electron_density_of_states_mass_mₑ": 18, "effective_density_of_conduction_states_at_300_K_per_cm3": 1.9e+21, "conduction_bottom_at": "zone-boundary point k = (0.5, 0, −0.5)", "distance_to_the_next_conduction_band_eV": 0.03, "hole_mass_mₑ": 46, "hole_masses_by_direction_mₑ": {"at 18° from c": 31, "at 20° from a": 49, "at 16° from the normal to the ac plane": "over 50"}, "hole_density_of_states_mass_mₑ": 16, "effective_density_of_valence_states_at_300_K_per_cm3": 1.7e+21, "valence_top_at": "zone-boundary point k = (0.5, −0.5, 0.5)", "distance_to_the_next_valence_band_eV": 0.0}, "structure": {"cell": {"a": 8.01, "b": 10.528, "c": 10.369, "alpha": 107.65, "beta": 95.2, "gamma": 106.47}, "sites": [["K", "2i", 0.0849, 0.484, 0.325], ["K", "2i", 0.1764, 0.8693, 0.0498], ["K", "2i", 0.3187, 0.8736, 0.6329], ["Mo", "2i", 0.159, 0.2436, 0.6562], ["Mo", "2i", 0.2732, 0.4767, 0.986], ["Mo", "2i", 0.3984, 0.2084, -0.015], ["Mo", "2i", 0.4153, 0.5654, 0.7066], ["O", "2i", -0.03, 0.7387, 0.4759], ["O", "2i", -0.0156, 0.187, 0.2333], ["O", "2i", 0.0892, 0.4052, 0.0444], ["O", "2i", 0.1955, 0.0865, 0.5877], ["O", "2i", 0.1932, 0.4614, 0.8046], ["O", "2i", 0.2114, 0.1366, 0.0438], ["O", "2i", 0.257, 0.5763, 0.5903], ["O", "2i", 0.2953, 0.2766, 0.8608], ["O", "2i", 0.3182, 0.0904, 0.326], ["O", "2i", 0.3369, 0.6599, 0.0711], ["O", "2i", 0.3796, 0.3651, 0.6427], ["O", "2i", 0.3847, 0.3799, 0.3421], ["O", "2i", 0.3468, 0.7431, 0.3694], ["O", "2i", 0.4281, 0.7357, 0.8494], ["O", "2i", 0.4478, 0.0672, 0.8829], ["O", "2i", 0.453, 0.4388, 0.0937], ["H", "2i", 0.0288, 0.1988, 0.3279], ["H", "2i", 0.078, 0.1695, 0.1839], ["H", "2i", 0.3221, 0.7482, 0.2785], ["H", "2i", 0.2615, 0.0665, 0.398], ["H", "2i", 0.3299, 0.1889, 0.3437], ["H", "2i", 0.4489, 0.7097, 0.367], ["F", "2i", 0.0385, 0.8079, 0.256]], "relaxed_in": "r²SCAN", "starting_structure": "a calculated one from the Materials Project"}, "ground_state": {"method": "r²SCAN", "program": "dft", "energy_above_hull_meV_per_atom": 3, "magnetic_order": "none"}, "notes_on_the_results": {"notes": ["Electrons, whose edge lies at the zone-boundary point k = (0.5, 0, −0.5): 120 mₑ at 6° from [110], 180 at 6° from [101] and 1200 at 2° from [1−1−1], with a harmonic mean of 210. Their density-of-states mass, with all bands and valleys, is 18.1 mₑ. At the edge's own wavevector, the next band lies 0.05 eV higher. Among the states within 0.1 eV of the edge, that vertical distance falls to about 0.03 eV.", "The valence band comes within 0.02 eV of its top at the zone-boundary point k = (0.5, 0, −0.5) too.", "Holes, whose edge lies at the zone-boundary point k = (0.5, −0.5, 0.5): 31.4 mₑ at 18° from c, 48.6 at 20° from a and 81 at 16° from the normal to the ac plane, with a harmonic mean of 46.4. Their band comes within 0.02 eV of that edge at the zone-boundary point k = (0.5, 0, −0.5), where the gap counts as direct. Their density-of-states mass, with all bands and valleys, is 16.3 mₑ. At the edge's own wavevector, the next band lies 0.06 eV lower. Among the states within 0.1 eV of the edge, that vertical distance falls to zero.", "The remaining notes are on the crystal's structure and ground state.", "The crystal's relaxation moved far from the starting structure."], "on_the_method": {"known_error": "We have no test on bands as narrow as its electrons' and holes', whose masses depend strongly on the functional, and whose real carriers often hop as small polarons."}}, "run_times": {"this_property": ["r²SCAN single point with band energies, 4 runs (60 atoms, 12 k-points): from 29 s (bands at 42 k-points) to 3.5 min (bands at 320 k-points) on 16 vCPUs (AMD EPYC), summing to 8.3 min.", "BoltzTraP2, band interpolation and Boltzmann transport (60 atoms, 21 bands, 118 irreducible k-points): 5 s on 4 vCPUs (AMD EPYC).", "Together these used 2.2 vCPU-hours."]}}